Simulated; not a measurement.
{"formula": "BaYCuFeO5", "space_group": "P4mm", "property": "orbital make-up of the electronic states", "method": {"name": "r²SCAN+U (U = 2.5 eV on Fe), with Löwdin's projections of the states", "program": "our DFT code", "known_error": "In our tests on eleven compounds of Cr to Ni, VASP's U, which acts on other orbitals than our DFT code's, gave the d states 1 to 9 points more of the valence edge, in one made the lowest empty state another band's, and moved the d states' centre up by up to 0.4 eV and the anion's p down by up to 0.6 in the five where those were compared, while another choice of orbitals often changes a share by 10 to 60% of itself."}, "notes": ["Our DFT code projects the states on free atoms' orbitals, made orthogonal by Löwdin's method, and our own script averages over energy, so counts and shares are approximate.", "A shell's centre is the mean energy of the middle 80% of its filled states, over all its element's atoms, and its marks are the means around their 10% and 90% points. Its count includes its share of the bonds, so a formally empty shell has one too.", "What a shell has below the lowest energy that is counted, as in the 2s bands of N, O and F, is left out, so its count can be short.", "Energies are from the valence-band top, and states are counted down to −12 eV, or −17 for Ba 5p. A shell may have gaps between its marks, so its centre is a mean and needn't be a level. Weight in a distant band can pull a mark far out, and the centre too.", "The U lowers the filled states of the shell that it acts on and raises the empty ones, so these figures depend on its size.", "The shares of the highest filled and the lowest empty state are means over any states that are degenerate with them. Those within 0.3 eV can differ, since a flatter band nearby can outweigh that state.", "The rest of the states lies in shells that aren't named, such as most elements' outer s, or in no orbital, as between the atoms. Most metals' empty p shells aren't projected on, so their neighbours' counts and shares take in part of that weight.", "The empty d shell of Ba is projected on for the shares, and not for the counts.", "The d shells of Ba and Y are wide enough to take in part of the neighbours' states, so their weight in the filled states can be too high.", "These states are calculated without spin–orbit coupling, which would split Ba 5p.", "The remaining notes are on the crystal's structure and ground state.", "r²SCAN+U can choose the wrong magnetic order, or give one to a crystal that really has none."], "caution": "The crystal's structure or ground state is in some doubt; see the notes after the results.", "values": {"filled_shells": {"Ba 5p": {"electrons_per_atom": 5.9, "centre_eV": -11.76, "lower_mark_eV": -12.1, "upper_mark_eV": -10.7}, "Y 4d": {"electrons_per_atom": 1.2, "centre_eV": -3.85, "lower_mark_eV": -6.2, "upper_mark_eV": -1.8}, "Cu 3d": {"electrons_per_atom": 9.2, "centre_eV": -2.66, "lower_mark_eV": -5.0, "upper_mark_eV": -1.1}, "Fe 3d": {"electrons_per_atom": 5.7, "centre_eV": -5.93, "lower_mark_eV": -7.1, "upper_mark_eV": -2.1}, "O 2p": {"electrons_per_atom": 5.1, "centre_eV": -3.15, "lower_mark_eV": -5.7, "upper_mark_eV": -1.3}}, "shares_within_0.3_eV_of_the_valence_band_top_percent": {"O 2p": 55, "Cu 3d": 39, "the rest": 5}, "shares_within_0.3_eV_of_the_conduction_band_bottom_percent": {"Cu 3d": 63, "O 2p": 22, "Fe 3d": 1, "Y 4d": 1, "the rest": 14}, "shares_of_the_highest_filled_state_percent": {"O 2p": 59, "Cu 3d": 36, "the rest": 4}, "shares_of_the_lowest_empty_state_percent": {"Cu 3d": 65, "O 2p": 18, "Fe 3d": 1, "Y 4d": 1, "the rest": 16}}, "structure": {"cell": {"a": 3.859, "c": 7.781}, "sites": [["Ba", "1a", 0, 0, 0], ["Y", "1a", 0, 0, 0.4673], ["Cu", "1b", 0.5, 0.5, 0.2576], ["Fe", "1b", 0.5, 0.5, 0.711], ["O", "1b", 0.5, 0.5, 0.9489], ["O", "2c", 0.5, 0, 0.2803], ["O", "2c", 0.5, 0, 0.6439]], "relaxed_in": "r²SCAN+U (U = 2.5 eV on Fe)", "starting_structure": "a calculated one from the Materials Project"}, "ground_state": {"method": "r²SCAN+U", "program": "our DFT code", "energy_above_hull_meV_per_atom": 0, "magnetic_order": "antiferromagnetic"}, "notes_on_the_results": {"notes": ["The highest energy at which Ba 5p holds most of the states is −11.30 eV, and the next band begins 3.95 eV above that.", "The remaining notes are on the crystal's structure and ground state.", "The crystal has moments on Cu, which has no U, and in our tests on such compounds the gap in r²SCAN+U was typically a third of HSE06's."]}, "run_times": {"this_property": ["Our DFT code, r²SCAN+U single point with density of states, 2 runs (18 atoms, 6×6×6 k-mesh, 11×11×11 k-mesh for the density of states, spin-polarised): 40 to 95 s each on 16 vCPUs (AMD EPYC).", "Of these, the runs added for the analysis of the shells used 11 vCPU-minutes.", "Of these, the runs added for the analysis of the band edges used 25 vCPU-minutes."]}}